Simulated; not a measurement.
{"formula": "KHg2AlS4", "space_group": "I222", "property": "refractive index and optical absorption", "method": {"name": "r²SCAN+rVV10 by independent particles, moved to HSE06's gap, without excitons, local fields, phonons or spin–orbit coupling", "program": "dft", "known_error": "In our tests on 54 crystals with direct gaps over 1.2 eV, it missed the refractive index measured below the gap by 3% on average, while Abbe numbers were about a quarter too high, and absorption near the edge was often only half the measured."}, "notes": ["If p, d or f levels of Hg form a band edge, spin–orbit coupling mixes them, which can brighten a weak or forbidden transition, though not one that parity forbids, and can shrink the spread between polarisations.", "The onsets share the error of HSE06's gap. In our tests on 150 semiconductors to which it gave 1 to 4 eV, HSE06 missed the measured gap by 0.3 eV on average, and was up to about 1 eV too narrow in ionic ones.", "The remaining notes are on the crystal's structure and ground state.", "The gap in r²SCAN+rVV10 is typically 20 to 30% too narrow, by our tests."], "caution": "Some of these results are doubtful; see the notes after them.", "structure": {"cell": {"a": 6.455, "b": 7.499, "c": 8.321}, "sites": [["K", "2a", 0, 0, 0], ["Hg", "4j", 0, 0.5, 0.185], ["Al", "2c", 0, 0, 0.5], ["S", "8k", 0.2003, 0.1807, 0.3469]], "relaxed_in": "r²SCAN+rVV10", "starting_structure": "a calculated one from the Alexandria database"}, "values": {"refractive_index_at_long_wavelengths": 2.29, "electronic_permittivity": 5.24, "refractive_index_at_589_nm": 2.42, "refractive_index_at_589_nm_by_polarisation": {"along a": 2.61, "along b": 2.45, "along c": 2.18}, "birefringence_at_long_wavelengths": 0.365, "birefringence_at_589_nm": 0.43, "abbe_number": null, "onset_of_direct_absorption_at_1_per_μm_eV": 3.11, "onset_above_band_gap_eV": 0.63, "onset_of_direct_absorption_at_10_per_μm_eV": 3.71, "direct_absorption_at_589_nm_per_μm": 0, "efficiency_of_an_ideal_solar_cell_0.5_μm_thick_by_direct_absorption_percent": 3.6}, "ground_state": {"method": "r²SCAN+rVV10", "program": "dft", "energy_above_hull_meV_per_atom": 33, "magnetic_order": "none"}, "notes_on_the_results": {"notes": ["Every transition is moved up by 0.70 eV, which makes the least direct gap 2.84 eV, as in HSE06. The band gap in HSE06 is 2.48 eV, and without phonons nothing is absorbed between the two.", "The transition across r²SCAN+rVV10's least direct gap, at Γ, is weak: its Kane energy 2|p|²/m is 0.84 eV, as a mean over polarisations (0.00 along a, 0.00 along b and 2.5 along c). The first transition at that point whose mean Kane energy is 1 eV or more lies 0.38 eV higher.", "Some polarisation reaches 1 per μm at 2.87 eV, and at 3.49 eV all of them do, a spread of 0.62 eV. By axis, it is first reached at 3.49 eV along a, 3.22 eV along b and 2.87 eV along c.", "Up to 10 eV, the mean ε₂, smoothed by 0.1 eV, has peaks of 7.8 at 5.2 eV and 6.7 at 6.3 eV.", "The mean index rises by 0.1106 from 656 to 486 nm, for an Abbe number of 12.8, which doesn't count, since with phonons the crystal would absorb some of that light across its indirect gap.", "Sunlight (AM1.5G) offers 6.5 mA/cm² above the band gap of 2.48 eV, of which a film 500 nm thick on a mirror, with no reflection at its front, absorbs 1.8 by direct transitions. With only the radiative loss of a perfect absorber with that gap, a film's efficiency would be 3.6%. With so indirect a gap a real film also absorbs with a phonon's help, as silicon does, and could be far more efficient."]}, "run_times": {"this_property": ["HSE06 single point with band energies (8 atoms, 45 k-points, bands at 5 k-points): 15 s on 16 vCPUs (Intel Xeon).", "r²SCAN+rVV10 single point with independent-particle optics (8 atoms, 96 k-points, 48-point k-mesh for the optics, 76 bands, k·p interpolation between the k-points): 50 s on 4 vCPUs (Intel Xeon).", "r²SCAN+rVV10 single point with independent-particle optics (8 atoms, 96 k-points, 1 k-point for the optics, 15 empty bands): 28 s on 4 vCPUs (Intel Xeon).", "Together these used 9.2 vCPU-minutes."]}}